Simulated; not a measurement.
{"formula": "SiC", "space_group": "P6_3mc", "property": "point defect", "of": {"defect": "Ca on Si's site", "site": ["Si", "2a", 0, 0, 0]}, "method": {"name": "DD-RSH-CAM supercell at one k-point, with the atoms relaxed from where r²SCAN left them after a search in PBEsol, and corrected for its size, with r²SCAN's changes of energy in a larger supercell of 184 atoms", "program": "VASP 6.6.1, with our DFT code for the band gap and the permittivities, and pydefect 0.10.1 for the correction", "known_error": "This sort of defect wasn't checked systematically, but donors' levels deeper than 0.1 eV were 0.4 eV from measured ones on average, and anion vacancies' 0.2 eV; those tests had no larger supercell and no relaxation in the hybrid. This method failed a later check on impurities of many sorts, though it would have passed without the cases in Ge. It missed 6 of 24 measured levels, and we allowed at most a fifth. With each missed one put at a band edge, it was off by 19% of the gap on average, and a guess of mid-gap by 28%. That leaves out 82 more, which it hadn't settled or hadn't been run for. Of the 17 in hosts other than Ge it missed 3, and was off by 14%, against that guess's 25%."}, "notes": ["Each charge's spin was chosen at a k-point that splits degenerate levels, and in PBEsol unless another came close there, so a higher one may be the true one. Only the nearest neighbours are listed, so longer bonds may be left out. An element's sites are numbered in the order in which the structure lists them.", "The remaining notes are on the crystal's structure and ground state.", "A crystal with this formula and space group has been made, but this one began from another, predicted structure, and needn't have the same arrangement of atoms.", "The gap in r²SCAN is typically 20 to 30% too narrow, by our tests."], "caution": "Some of these results are doubtful; see the notes after them.", "values": {"host_band_gap_eV": 3.36, "stable_charges": [1, 0, -1, -2], "further_charges_may_be_stable": true, "transition_levels": [{"charges": "+1/0", "above_valence_band_eV": 0.81, "below_conduction_band_eV": 2.54}, {"charges": "0/-1", "above_valence_band_eV": 1.24, "below_conduction_band_eV": 2.12}, {"charges": "-1/-2", "above_valence_band_eV": 1.82, "below_conduction_band_eV": 1.54}], "capture_of_a_carrier": {"charge_before": -2, "captures": "hole", "zero_phonon_line_eV": 1.82, "relaxation_energy_eV": 0.4, "mean_phonon_energy_meV": 65, "huang_rhys_factor": 6.2, "classical_barrier_to_nonradiative_capture_eV": 1.26, "emission_peak_if_radiative_eV": 1.42, "emission_width_at_300_K_eV": 0.41}}, "structure": {"cell": {"a": 3.078, "c": 10.076}, "sites": [["Si", "2a", 0, 0, 0], ["Si", "2b", "1/3", "2/3", 0.2501], ["C", "2a", 0, 0, 0.1874], ["C", "2b", "1/3", "2/3", 0.4381]], "relaxed_in": "r²SCAN", "starting_structure": "a calculated one from the Alexandria database"}, "ground_state": {"method": "r²SCAN", "program": "our DFT code", "energy_above_hull_meV_per_atom": 0, "magnetic_order": "none"}, "notes_on_the_results": {"notes": ["Charges from +2 to −2 were calculated, in a supercell of 96 atoms whose images lie 10.1 Å apart. There, at one mean-value k-point, away from Γ, VASP relaxed 41 defect structures with PBEsol, and then, with r²SCAN, the best at each charge that the defect held. A relaxation stops, often at its first step in the second functional, once it is predicted to gain under 4 meV more in the first or 8 meV in the second, and that gain is counted. One that runs out of steps may have up to 50 meV left. The size correction (after Kumagai and Oba) uses a static permittivity of 9.8 to 10.4 by axis. Each of two sites of Si had its own search through the charges. The numbers here are for the site Si1, on which the defect costs least in r²SCAN, to within 0.05 eV, at a charge of 0.", "VASP then relaxed the perfect cell and six of the defect's structures in DD-RSH-CAM, on the same lattice. The perfect cell's atoms hardly moved. The valence-band top is the perfect cell's highest level, moved by r²SCAN's step from its k-point to the true top, and the gap of 3.4 eV is DD-RSH-CAM's by our DFT code. DD-RSH-CAM's share of exact exchange falls from 100% at short range to 15% at long range, which is the inverse of the crystal's electronic permittivity, and is half way between at 0.3 Å.", "A charge of +2 isn't counted, since its last carriers may belong to the host, and stay near the defect only in so small a cell. But it may be a real state of the defect.", "With r²SCAN, VASP also relaxed the states that are stable or nearly so in a larger supercell, of 184 atoms whose images lie 13.0 Å apart, and corrected them likewise. That changed their energies by −0.07 eV at +1, −0.06 eV at 0, −0.12 eV at −1 and −0.16 eV at −2. DD-RSH-CAM wasn't run in that cell, and its energies at those charges are given the same changes.", "As the Fermi level rises through the gap, the defect's charge seems to go from +2 to +1, then 0, then −1, then −2. (+2/+1) isn't settled, and came out 0.13 eV above the valence-band top and 3.23 eV below the conduction-band bottom. (+1/0) lies 0.81 eV above the valence-band top and 2.54 eV below the conduction-band bottom. (0/−1) lies 1.24 eV above the valence-band top and 2.12 eV below the conduction-band bottom. (−1/−2) lies 1.82 eV above the valence-band top and 1.54 eV below the conduction-band bottom.", "Counting from the valence-band top, the study from r²SCAN's energies, in HSE06's gap of 3.1 eV, has (+1/0) at 0.78 eV; (0/−1) at 1.28 eV; (−1/−2) at 1.76 eV. That puts (+1/0) 2.36 eV, (0/−1) 1.86 eV and (−1/−2) 1.39 eV below HSE06's conduction-band bottom.", "At a charge of −2, it has 4 C at 2.23 to 2.26 Å, where Si had 4 C at 1.88 Å. At a charge of −1, with one unpaired electron and 56% of the atoms' spin on one C, it has 4 C at 2.23 to 2.28 Å, where Si had 4 C at 1.88 Å. At a charge of 0, with two unpaired electrons and 59% of the atoms' spin on three C, it has 4 C at 2.24 to 2.29 Å, where Si had 4 C at 1.88 Å. At a charge of +1, with three unpaired electrons and 69% of the atoms' spin on four C and one Ca, it has 4 C at 2.24 to 2.32 Å, where Si had 4 C at 1.88 Å. At a charge of +2, with two unpaired electrons and 66% of the atoms' spin on four C, it has 4 C at 2.26 to 2.34 Å, where Si had 4 C at 1.88 Å.", "The defect's own relaxation in DD-RSH-CAM gained 0.00 eV at +2, 0.01 eV at +1, 0.00 eV at 0, 0.02 eV at −1 and 0.00 eV at −2.", "At a charge of −2 the defect can capture a hole from the valence-band top, which frees 1.82 eV. The atoms then move, by 1.2 amu^½ Å in mass-weighted distance, and give 0.40 eV to phonons, so the emission peaks at 1.42 eV. Of that relaxation, 0.10 eV is the correction for the cell's size, mostly for the ions' polarisation beyond it. The motion and its forces are only those within the cell. By the forces that set off that motion, the phonons' mean energy is 65 meV, and so the Huang–Rhys factor is 6.2. That makes the band 0.38 eV wide at half its height in the cold, and 0.41 eV at 300 K. The two states' parabolas cross 1.3 eV up, which is the classical barrier to capture without light. Any error in DD-RSH-CAM's gap passes into these energies. Stiff modes rule the phonons' mean energy, so the Huang–Rhys factor is a lower bound. This hybrid's light wasn't checked against measurement.", "That near the valence-band top, and at so high a charge, (+2/+1) may not lie in the gap at all, given the error of the correction for the cell's size.", "The levels on the other site are only for information, and are from r²SCAN's energies in the first supercell, counted from HSE06's valence-band top. On Si2 it costs 0.35 eV more in mid-gap, and has (+1/0) at 0.92 eV; (0/−1) at 1.34 eV; (−1/−2) at 1.96 eV.", "The functionals r²SCAN, HSE06 and DD-RSH-CAM agree that this defect can turn positive (a donor level) or negative (an acceptor level), and that it is stable at a charge of +1, 0, −1 and −2. A level counts here however deep it is, and needn't dope the crystal. Further charges may be stable in DD-RSH-CAM. Of the levels that can be compared, (0/−1) differs most: r²SCAN, HSE06 and DD-RSH-CAM put it 41%, 32% and 37% of the way up their gaps, and differ by 9% of the gap. These results aren't independent: each hybrid starts from r²SCAN's structures and spins and tries no other charge, and r²SCAN takes HSE06's band edges.", "Across a series of dopants on Si's site in this crystal, r²SCAN, HSE06 and DD-RSH-CAM agree on the trend of the levels that all three give as values. Among 8 dopants, 39 pairs of those levels have the same charges and lie at least 5% of the gap apart in some functional, and all three put 39 of these pairs in the same order. That leaves out any level that one of them doesn't settle, on which they may agree less. On whether a dopant can turn positive, negative, both or neither anywhere in the gap, they agree for 6 of the 8 whose stable charges all three give."]}, "run_times": {"this_property": ["Our DFT code, r²SCAN DFPT permittivity and Born charges with their ground state (8 atoms, 192 k-points, further k-points of its own for the field's response): 10 s on 4 vCPUs (AMD EPYC).", "Our DFT code, RPA@r²SCAN dielectric matrix at one q-point with its ground state (8 atoms, 9 k-points, 742 empty bands, 150 eV screening cutoff): 9 s on 4 vCPUs (AMD EPYC).", "Our DFT code, DD-RSH-CAM single point (8 atoms, 192 k-points): 10 s on 16 vCPUs (AMD EPYC).", "Our DFT code, DD-RSH-CAM's screened stand-in single point with band energies (8 atoms, 192 k-points, bands at 2 k-points): 21 s on 16 vCPUs (AMD EPYC).", "Our DFT code, r²SCAN single point (8 atoms, 192 k-points): 10 s on 4 vCPUs (Intel Xeon).", "Our DFT code, HSE06 single point with band energies (8 atoms, 192 k-points, bands at 2 k-points): 10 s on 16 vCPUs (Intel Xeon).", "Our DFT code, r²SCAN single point with band energies (8 atoms, 300 k-points, bands at 4 k-points): 7 s on 4 vCPUs (Intel Xeon).", "Our DFT code, r²SCAN DFPT Γ-point phonons, permittivity and Born charges with their ground state (8 atoms, 192 k-points, further k-points of its own for the field's response): 13 s on 16 vCPUs (Intel Xeon).", "pydefect, finite-size charge corrections, 62 runs: 2 to 7 s each on 4 vCPUs (AMD EPYC), summing to 3.0 min.", "Its runs, timed or not, include those on the perfect crystal, and the semilocal search for the defect's structures."]}}